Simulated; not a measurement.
{"formula": "Sr3CuIrO6", "space_group": "C2/c", "property": "magnetic ordering temperature, exchange couplings and magnons", "method": {"name": "r²SCAN fit to collinear orders' energies, with a classical Monte Carlo", "program": "The DFT code and UppASD 6.0.2", "known_error": "On insulators in our tests, it came within a quarter of the measured ordering temperature for 8 of 17, and was mostly too high."}, "notes": ["These values belong to the calculated collinear order, which may well not be the real one, and another order would have others.", "The couplings are from the energies of collinear orders, with the relaxed crystal held. 24 runs were made, in cells of up to 44 atoms. The k-meshes have 36 to 75 points.", "The Curie–Weiss temperature is much rougher than an ordering temperature, and can have the wrong sign where couplings compete.", "With the same couplings, quantum spins S would have mean-field and Curie–Weiss temperatures (S + 1)/S times as large as these classical ones.", "The values leave out spin–orbit coupling.", "The remaining notes are on the crystal's structure and ground state.", "The ground state's two gaps alone don't show whether spin–orbit coupling has inverted the bands.", "The magnetic orders were compared without spin–orbit coupling, which is strong on Ir, and can change which is lowest.", "r²SCAN can choose the wrong magnetic order, or give one to a crystal that really has none."], "caution": "Some of these results are doubtful; see the notes after them.", "structure": {"cell": {"a": 9.298, "b": 9.752, "c": 6.696, "beta": 91.3}, "sites": [["Sr", "4e", 0, 0.1034, 0.25], ["Sr", "8f", 0.1858, 0.4239, 0.3762], ["Cu", "4e", 0, 0.6874, 0.25], ["Ir", "4c", 0.25, 0.25, 0], ["O", "8f", 0.057, 0.3412, 0.0351], ["O", "8f", 0.1463, 0.0758, 0.9297], ["O", "8f", 0.2111, 0.3179, 0.7159]], "relaxed_in": "r²SCAN", "starting_structure": "a measured one from the Crystallography Open Database"}, "values": {"neel_temperature_K": null}, "ground_state": {"method": "r²SCAN", "program": "dft", "energy_above_hull_meV_per_atom": 0, "magnetic_order": "antiferromagnetic"}, "notes_on_the_results": {"notes": ["This fit gave KCuF₃ five times its measured temperature, so with spins on Cu none of the figures below is given as a value.", "They are fitted to E = −Σ J e·e over pairs of unit vectors, so a positive J favours parallel spins. There are 16 couplings, out to 6.9 Å, which take in those of longer bonds. Of the couplings, 12 are too small to tell from none, and taken as none. The fit misses the energies by 0.42 meV per spin, where those energies span 13 meV per spin. With only 7 of the couplings it misses by 0.52, so the others may be standing in for something else, and the results are rough. The spins are Cu 1.0 and Ir 1.0 μB, by the orders' net moments.", "The chief couplings in meV, each with the first atom's number of such neighbours and how their spins lie: Cu–Ir +4.26 (2 at 2.90 Å, half opposed), −0.45 (2 at 6.95 Å, half opposed); Ir–Ir −3.61 (2 at 5.67 Å, opposed); Cu–Cu −4.22 (2 at 5.80 Å, opposed).", "All of one atom's couplings add up to: Cu +8.44, Ir +7.23 meV. In such a sum each counts as positive where it favours this order. In the model, parallel spins lie 4.0 meV per spin above this order, with the structure held.", "Cooled in UppASD, the model ends in a spiral or canted state, 1.0 meV per spin below this order. That gain is 20.8% of the cooled state's energy. In that state the Cu–Ir pairs at 2.90 Å that are opposed in this order have a mean cosine of +0.26, and the Cu–Ir pairs at 2.90 Å that are parallel in this order have a mean cosine of +0.26.", "In a classical Monte Carlo (UppASD) the cooled state orders at 13 K, against 38 K in mean field. That state isn't the collinear order that was calculated. The Curie–Weiss temperature is −0.81 K.", "The remaining notes are on the crystal's structure and ground state.", "Without a U, the gap in r²SCAN of a compound with moments on an open d shell can be several times too narrow."]}, "run_times": {"this_property": ["r²SCAN single point, 24 runs (spin-polarised): from 17 s (22 atoms, 75 k-points) to 2.0 min (44 atoms, 36 k-points) on 16 vCPUs, summing to 25 min.", "UppASD, classical Heisenberg Monte Carlo temperature scan with the model's ground state (4 spins and 12 couplings per cell, supercells of some thousands of spins): 29 s on 16 vCPUs (AMD EPYC).", "Together these used 6.7 vCPU-hours."]}}